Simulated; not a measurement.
{"fragment": "CNH2", "formula": "CH2N", "face": "Rh(111)", "about": "Part of a network of reactions for the thermal atomic layer deposition of Rh on itself. The slab was cut from the crystal at rev-vdW-DF2's lattice (a = 3.811 Å), and is 6.6 Å thick, with its lowest 50% of atoms held. In rev-vdW-DF2's tests of this slab with Cl, CO and an adatom, a finer k-mesh than the energies' moved an energy of adsorption by up to 0.01 eV (0.6%), a wider cell (where the site was the same) by 0.04 eV (2.1%), and more held layers by 0.06 eV (3.0%), where the percentages are of those energies' mean size. The clean slab has no moment in rev-vdW-DF2, but r²SCAN+rVV10 has a magnetic state that is 3 meV an atom lower, which isn't used.", "method": "Plane-wave PAW DFT. rev-vdW-DF2 made the structures and vibrations, from starts that learned potentials proposed, and r²SCAN+rVV10, optB88-vdW and RPBE are single points on those structures. optB88-vdW is close kin to rev-vdW-DF2, so their agreement shows little, and RPBE has no dispersion, so it binds large fragments too weakly. A star marks what is adsorbed. Each fragment is alone in its cell on a clean face, where a film that grows is crowded and rough. Energies are electronic, with no zero-point energy unless they say so. The slab is Rh64, with its lowest 32 atoms held, in a cell of 1.01 nm² by 22.5 Å, with a dipole correction. Its k-mesh is 2×2 shifted for structures and 3×3 shifted for energies, which are extrapolated from a Gaussian smearing of 0.2 eV. Each energy had a search for lower electronic states. rev-vdW-DF2's also tested for a magnet, and the other methods have spin only where it found one. Free molecules and solids were relaxed in rev-vdW-DF2 too, in cells and meshes of their own, and each method has one cutoff for them and the slab. Atoms count as bonded within 1.22 times the sum of their covalent radii plus 0.1 Å, and hollows of different stacking aren't told apart. Wavenumbers are with the slab held still, so by the reduced mass the stretch of a bond to one of its atoms is too low, by up to about half where that atom is much the lighter.", "search": "The learned potential PET-MAD relaxed 40 starts, which were made by docking it at random sites. It then tried 16 changes to the lowest. Another learned potential relaxed 96 more starts. DFT relaxed 2 of the proposed structures.", "known_errors": ["Against 9 binding energies of H, O and small molecules on Ru, Rh and Ir, derived from measurements, the mean absolute error was 0.33 eV (29% of the mean size) in rev-vdW-DF2, 0.49 (43%) in r²SCAN+rVV10, 0.33 (29%) in optB88-vdW and 0.29 (25%) in RPBE. In rev-vdW-DF2, all of them were too strong. RPBE's error is mostly that of NH₃ and two alkanes, which it binds too weakly or not at all. In rev-vdW-DF2, 7 differences between them of over 0.2 eV (0.61 on average) were 25% off, and 100% had the right sign. So rev-vdW-DF2 missed our pass mark (0.2 eV and 25%, with differences under 50% off and 85% right in sign). Trends between faces are barely tested. No measured case had a halogen, a precursor or a large ligand, or was on Mo or a compound.", "A random 75 early fragments were searched again, about three times as hard and from another seed. In rev-vdW-DF2 that found a state over 0.1 eV lower (3% of a mean formation energy) in 6 of them, by at most 0.8 eV. The larger ones among them had had about 50 to 65 starts on PET-MAD, where later ones have 112."], "formation_energy_eV": {"reaction": "CH4(g) + NH3(g) → CNH2* + 2.5 H2(g)", "rev-vdW-DF2": 0.58, "r²SCAN+rVV10": 0.67, "optB88-vdW": 0.64, "RPBE": 1.32, "range": "0.74 eV, 92% of their mean size (0.09 eV without RPBE)", "signs": "agree"}, "in_rev-vdW-DF2": {"bonded": "C to 3 Rh", "bonds_to_the_slab_Å": {"C1–Rh(s)": [1.98, 1.99, 2.05]}, "own_bonds_Å": {"C1–N2": 1.35, "N2–H3": 1.02, "N2–H4": 1.02}, "bader_charge_e": -0.09, "bader_charges_e": {"C1": 0.21, "N2": -1.13, "H3": 0.41, "H4": 0.41}, "work_function_eV": {"clean": 5.43, "with_it": 4.59}, "d_band_centre_of_the_bonded_atoms_when_clean_eV": -1.77, "largest_move_of_a_slab_atom_Å": 0.1, "wavenumbers_cm-1": "103 138 162 202 364 398 459 1047 1300 1544 3413 3532", "poses_and_their_eV_above_it_on_the_structures_mesh": [["C to 3 Rh", 0.0], ["C to 3 Rh", 0.08]], "structure_Å": "C1 0.00 0.00 1.29; N2 -0.07 -0.03 2.63; H3 0.31 -0.82 3.16; H4 -0.64 0.65 3.14; Rh(s) -1.43 -0.81 0.08; Rh(s) 1.34 -0.82 0.09; Rh(s) -0.06 1.58 0.08"}, "run_times": ["a search for a fragment's poses with the learned potential PET-MAD (68 atoms): 144 s on 16 vCPUs (AMD EPYC).", "relaxations with a learned potential, and not DFT (68 atoms): 13 s on one shared H100.", "rev-vdW-DF2 relaxation of a slab, 3 runs (64 to 68 atoms): 27 to 140 s each on 16 vCPUs (AMD EPYC).", "rev-vdW-DF2 single point on a slab, with a search for lower electronic states, 3 runs (64 to 68 atoms): 21 to 450 s each on 16 vCPUs (AMD EPYC).", "r²SCAN+rVV10 single point on a slab, with a search for lower electronic states, 2 runs (64 to 68 atoms): 103 to 163 s each on 16 vCPUs (AMD EPYC).", "optB88-vdW single point on a slab, with a search for lower electronic states, 2 runs (64 to 68 atoms): 43 to 58 s each on 16 vCPUs (AMD EPYC).", "RPBE single point on a slab, with a search for lower electronic states, 2 runs (64 to 68 atoms): 26 to 57 s each on 16 vCPUs (AMD EPYC).", "rev-vdW-DF2 force constants of an adsorbate by finite differences in the DFT code (68 atoms): 452 s on 16 vCPUs (AMD EPYC)."]}